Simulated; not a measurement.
{"formula": "SrPtAu", "space_group": "Imma", "property": "orbital make-up of the electronic states", "method": {"name": "r²SCAN, with Löwdin's projections of the states", "program": "our DFT code", "known_error": "In our tests on 61 crystals, our DFT code and VASP agreed within 0.05 eV on a centre and 1 point on a share nine times in ten, but another choice of orbitals often changes a share by 10 to 60% of itself, and typically moves a centre by 0.1 eV, or by 0.3 for an early metal's d and 0.7 for a metal's p."}, "notes": ["Our DFT code projects the states on free atoms' orbitals, made orthogonal by Löwdin's method, and our own script averages over energy, so counts and shares are approximate.", "A shell's centre is the mean energy of the middle 80% of its filled states, over all its element's atoms, and its marks are the means around their 10% and 90% points. Its count includes its share of the bonds, so a formally empty shell has one too.", "Energies are from the Fermi level, and states are counted down to −12 eV. A shell may have gaps between its marks, so its centre is a mean and needn't be a level. Weight in a distant band can pull a mark far out, and the centre too.", "Densities of states are of both spins, and are converged to about 5%, except beside narrow peaks and in dips. Those at the Fermi level are averaged over about 0.1 eV, so beside a steep edge they take in its tail.", "The empty d shell of Sr is projected on for the shares, and not for the counts.", "The d shell of Sr is wide enough to take in part of the neighbours' states, so its weight at the Fermi level can be too high.", "These states are calculated without spin–orbit coupling, which would split Au 5d and Pt 5d."], "caution": "Some of these results are doubtful; see the notes after them.", "values": {"filled_shells": {"Pt 5d": {"electrons_per_atom": 9.3, "centre_eV": -2.95, "lower_mark_eV": -5.2, "upper_mark_eV": -1.5}, "Au 5d": {"electrons_per_atom": 9.7, "centre_eV": -4.98, "lower_mark_eV": -6.2, "upper_mark_eV": -2.9}}, "states_at_the_fermi_level_per_eV_per_atom": 0.24, "mean_states_per_eV_per_atom_in_ranges_from_the_fermi_level": {"−1.5 to 0 eV": 0.39, "−0.3 to 0 eV": 0.27, "0 to 0.3 eV": 0.27, "0 to 1.5 eV": 0.45}, "shares_at_the_fermi_level_percent": {"Sr 4d": 28, "Pt 5d": 18, "Au 5d": 7, "the rest": 47}, "states_at_the_fermi_level_per_eV_per_atom_of_its_element": {"Sr 4d": 0.21, "Pt 5d": 0.13, "Au 5d": 0.049}}, "structure": {"cell": {"a": 5.622, "b": 5.69, "c": 7.926}, "sites": [["Sr", "4e", 0, 0.25, 0.6286], ["Pt", "4a", 0, 0, 0], ["Au", "4c", 0.25, 0.25, 0.25]], "relaxed_in": "r²SCAN", "starting_structure": "a calculated one from the Alexandria database"}, "ground_state": {"method": "r²SCAN", "program": "our DFT code", "energy_above_hull_meV_per_atom": 68, "magnetic_order": "none"}, "notes_on_the_results": {"notes": ["Within 1.5 eV of the Fermi level the density of states, per eV and atom and averaged over about 0.1 eV, is highest (0.67) at the lower end of that range. Within 1.5 eV of the Fermi level it is lowest (0.24) at +0.05 eV.", "The rest of the states lies in shells that aren't named, such as most elements' outer s, or in no orbital, as between the atoms. At the Fermi level it is so large that the named shells are a poor description. Most metals' empty p shells aren't projected on, so their neighbours' counts and shares take in part of that weight."]}, "run_times": {"this_property": ["Our DFT code, r²SCAN single point with density of states, 2 runs (6 atoms, 9×9×9 k-mesh, 17×17×17 k-mesh for the density of states): 24 to 29 s each on 16 vCPUs (AMD EPYC).", "Of these, the runs added for the analysis of the shells (methods run: r²SCAN) used 6.4 vCPU-minutes.", "Of these, the runs added for the analysis of the Fermi level (methods run: r²SCAN) used 7.7 vCPU-minutes.", "A calculation may also rest on runs that weren't added for it."]}}